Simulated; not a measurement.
{"step": "Mo((CH3)3CN)2Cl2* → Mo(CH3C(CH2)(CH3)N)((CH3)3CN)Cl2* + H*", "covered_by": "CO*, 16 in the cell, or 9.1 a nm²", "face": "Mo(110)", "about": "Part of a network of reactions for the thermal atomic layer deposition of Mo on itself. The slab was cut from the crystal at rev-vdW-DF2's lattice (a = 3.149 Å), and is 6.7 Å thick, with its lowest 50% of atoms held. In rev-vdW-DF2's tests of this slab with Cl, CO and an adatom, a finer k-mesh than the energies' moved an energy of adsorption by up to 0.03 eV (1.5%), a wider cell (where the site was the same) by 0.02 eV (0.8%), and more held layers by 0.02 eV (0.9%), where the percentages are of those energies' mean size. ", "method": "Plane-wave PAW DFT in our DFT code. rev-vdW-DF2 made the structures and vibrations, from starts that learned potentials proposed, and r²SCAN+rVV10, optB88-vdW and RPBE are single points on those structures. optB88-vdW is close kin to rev-vdW-DF2, so their agreement shows little. RPBE has no dispersion, so it binds large fragments too weakly, to the slab and to each other. A star marks what is adsorbed. Energies are electronic, with no zero-point energy unless they say so. PET-MAD ran with D3 dispersion. The slab is Mo100, with its lowest 50 atoms held, in a cell of 1.75 nm² by 27.5 Å, with a dipole correction. Its k-mesh is 2×2 shifted for structures and 3×3 for energies, which are extrapolated from a Gaussian smearing of 0.2 eV. Each energy had a search for lower electronic states. rev-vdW-DF2's also tested for a magnet, and the other methods have spin only where it found one. In a bond or a structure the slab's atoms are marked (s) and the layer's (l), and z is from the slab's highest atom under the layer alone. Atoms count as bonded within 1.22 times the sum of their covalent radii plus 0.1 Å, and hollows of different stacking aren't told apart. Wavenumbers are with the slab held still, so by the reduced mass the stretch of a bond to one of its atoms is too low, by up to about half where that atom is much the lighter. The layer is held still too, so the stretch of a heavy atom's bond to one of its light atoms can be several times too low. The layer's copies are spectators, and whatever the equation names is added to them. Every structure has that same count, which stay whole on the slab but are arranged anew, and its energy is taken against the layer alone, as its own search arranged it, which needn't be the lowest way. What is added can squeeze the spectators into the rest of a small cell, which can cost more than on a wide face at this coverage. Only a metal atom that is added, bare or in a complex, may bond to spectators, and not if one of its ligands is their like. Any other bond to one counts as another species, and so as another step. Whether such a layer would form, or last at a process's temperature, isn't tested here. Each reactant and product is at its lowest found, in a cell of its own with the whole layer. But Mo((CH3)3CN)2Cl2* was sought by landing the free molecule, so a lower form may lie behind a barrier. A path may pass through such a form, and the values still count from the given one.", "the_layer_alone_in_rev-vdW-DF2": {"copies_by_their_bonds": {"C to 1 Mo": 5, "C to 3 Mo": 4, "C to 2 Mo": 3, "C to 2 Mo; O to 1 Mo": 2, "C to 3 Mo; O to 1 Mo": 1, "C to 4 Mo; O to 2 Mo": 1}}, "search": "The learned potential PET-MAD began 18 scans and 40 guesses with the bonds half made, tried tops in 112 further arrangements of the spectators, and refined the lowest. A further search put DFT's top on the clean face among the spectators. DFT tried only the lowest few paths, and a lower one may exist. Moves between sites, of the spectators too, are taken to be faster than the step.", "known_errors": ["Against 15 barriers of small molecules on Ru, Rh, Ir and NiAl, derived from measurements (three are those of functionals that match molecular beams, one of them RPBE), the mean absolute error was 0.41 eV (46% of the mean size) in rev-vdW-DF2, 0.50 (55%) in r²SCAN+rVV10, 0.35 (39%) in optB88-vdW and 0.16 (18%) in RPBE. On average rev-vdW-DF2 put the 7 from the gas 0.56 eV (77%) too low, the 5 splittings on the surface 0.29 eV (31%) too low and the 3 recombinations 0.28 eV (22%) too high. In rev-vdW-DF2, 29 differences between them of over 0.2 eV (0.87 on average) were 58% off, and 86% had the right sign. So rev-vdW-DF2 missed our pass mark (0.2 eV and 25%, with differences under 50% off and 85% right in sign). RPBE met it. Trends between faces are barely tested. No measured case had a halogen, a precursor or a large ligand, or was on Mo or a silicide.", "In all 26 whole reactions that were checked against tabulated enthalpies (of metal halides, carbonyls and RuO₄), all four methods put the way from the gaseous precursor to the film too far uphill, by a mean 1.6 to 1.9 eV a molecule (47% to 57% of the mean size). Their spread doesn't show this error, and how it's shared among the steps is unknown.", "That check is of clean faces. Among spectators only two values were checked, water's binding among O on Ru and CO's barrier to burning among O on Rh (with 0.44 of a layer, against the measured 0.5), and the mean absolute error was 0.18 eV (20% of the mean size) in rev-vdW-DF2, 0.33 (37%) in r²SCAN+rVV10, 0.18 (21%) in optB88-vdW and 0.27 (30%) in RPBE. These are too few for a pass.", "A lower arrangement may exist. A fragment that is no step's reactant has seldom had such a start.", "Of 161 random states and tops on covered faces, a search twice as long from another seed found one lower by over 0.1 eV for 29 (18%), by 1.12 eV at most, and only a higher one for 25. It found one for 1 of the 2 that had none.", "In 14 random cases with no spin in the narrower cells, VASP's r²SCAN+rVV10 gave the saddles' heights over their two ends within 0.008 eV of this program's on average (1.0% of their mean size), and 0.04 eV at worst."], "outcome": "The top is a saddle that was converged on DFT's forces, with a negative curvature along its mode. DFT relaxations from its two sides gave the structures before and after it. Those could stop at 0.05 eV/Å, so either may be a shelf and no true minimum.", "top_above_the_reactants_eV": {"covered": {"rev-vdW-DF2": 0.84, "r²SCAN+rVV10": 0.93, "optB88-vdW": 0.99, "RPBE": 0.99, "range": "0.15 eV, 16% of their mean size (0.15 eV without RPBE)"}, "clean": {"rev-vdW-DF2": 0.7, "r²SCAN+rVV10": 0.73, "optB88-vdW": 0.81, "RPBE": 0.86}}, "top_above_the_free_molecule_eV": {"covered": {"rev-vdW-DF2": -1.63, "r²SCAN+rVV10": -2.19, "optB88-vdW": -1.5, "RPBE": 3.82, "range": "6.01 eV, 263% of their mean size (0.69 eV without RPBE)", "signs": "differ, but only by RPBE's"}, "clean": {"rev-vdW-DF2": -4.83, "r²SCAN+rVV10": -5.39, "optB88-vdW": -4.73, "RPBE": -1.46}}, "rise_of_the_top_from_the_clean_face_eV": {"rev-vdW-DF2": 3.2, "r²SCAN+rVV10": 3.2, "optB88-vdW": 3.23, "RPBE": 5.28, "range": "2.08 eV, 56% of their mean size (0.03 eV without RPBE)", "signs": "agree"}, "rates": {"about": "By transition-state theory, at kT/h over the highest in free energy of the top and the two sides, with no tunnelling, diffusion or count of equivalent paths. Where two fragments meet, a constant is per site, and is to be multiplied by both coverages. The adsorbate's atoms vibrate harmonically on a rigid slab, with imaginary modes and those under 50 cm⁻¹ raised to that, which understates the entropy of what is loosely bound. They leave out the layer's own vibrations and the entropy of its arrangements. The products apart have no energy here, so no rise to them is counted.", "°C": [200, 300, 400], "forward": {"rev-vdW-DF2_zero_point_change_to_the_top_eV": -0.18, "rev-vdW-DF2_prefactor_over_the_top_at_300_°C_per_s": "8.8e+12", "log10_rate_constant_per_s": {"rev-vdW-DF2": [5.8, 7.1, 8.0], "r²SCAN+rVV10": [4.9, 6.3, 7.4], "optB88-vdW": [4.3, 5.9, 7.0], "RPBE": [4.2, 5.8, 6.9], "range": [1.6, 1.3, 1.1], "range_without_RPBE": [1.5, 1.2, 1.0]}}, "from_the_gas": {"about": "Of an ideal gas that is trapped at every collision, and then either leaves or takes this step, on 15 sites a nm². It assumes a free way to where the path begins, which may be a ready hole in the layer, so the real chance may be orders of magnitude lower.", "collisions_per_site_and_s_at_10_Pa": [4600.0, 4200.0, 3900.0], "log10_chance_per_collision_if_the_way_in_is_free": {"rev-vdW-DF2": [0.0, 0.0, 0.0], "r²SCAN+rVV10": [0.0, 0.0, 0.0], "optB88-vdW": [0.0, 0.0, 0.0], "RPBE": [-49.6, -42.6, -37.6], "range": [49.6, 42.6, 37.6], "range_without_RPBE": [0.0, 0.0, 0.0]}}}, "in_rev-vdW-DF2": {"apart": {"Mo((CH3)3CN)2Cl2*": "Mo to 3 Mo; H to 1 Mo; N to 1 Mo (×2); Cl to 3 Mo; Cl to 2 Mo"}, "along_the_path": {"before": {"eV_against_the_top_on_the_structures_mesh": -0.73, "parting_C2–H4_Å": 1.12, "bonded": "Mo to 3 Mo; N to 1 Mo (×2); Cl to 3 Mo; Cl to 2 Mo"}, "top": {"eV_against_the_top_on_the_structures_mesh": 0.0, "parting_C2–H4_Å": 1.5, "bonded": "Mo to 3 Mo; C to 2 Mo; H to 1 Mo (×2); N to 1 Mo (×2); Cl to 3 Mo; Cl to 2 Mo"}, "after": {"eV_against_the_top_on_the_structures_mesh": -0.94, "parting_C2–H4_Å": 2.82, "bonded": "Mo to 3 Mo; C to 2 Mo; H to 1 Mo; H to 3 Mo; N to 1 Mo (×2); Cl to 3 Mo; Cl to 2 Mo"}}, "at_the_top": {"bonds_to_the_slab_Å": {"Mo1–Mo(s)": [2.6, 2.62, 2.74], "C2–Mo(s)": [2.4, 2.56], "H3–Mo(s)": [1.9], "H4–Mo(s)": [1.8], "N15–Mo(s)": [2.0], "N29–Mo(s)": [1.98], "Cl30–Mo(s)": [2.45, 2.58, 2.59], "Cl31–Mo(s)": [2.63, 2.66]}, "own_bonds_Å": {"C2–H3": 1.16, "C2–C6": 1.54, "C6–C7": 1.54, "C6–C11": 1.53, "Mo1–N15": 1.92, "C6–N15": 1.47, "C16–C20": 1.54, "C20–C21": 1.53, "C20–C25": 1.53, "Mo1–N29": 1.91, "C20–N29": 1.5, "Mo1–Cl30": 2.85, "Mo1–Cl31": 2.45}, "bader_charge_e": -1.44, "bader_charges_e": {"Mo1": 1.16, "C2": -0.26, "C6": 0.36, "C7": 0.01, "C11": 0.03, "N15": -1.11, "C16": -0.03, "C20": 0.32, "C21": 0.02, "C25": 0.02, "N29": -1.06, "Cl30": -0.55, "Cl31": -0.55}, "work_function_eV": {"the_layer_alone": 6.41, "with_it": 5.46}, "wavenumbers_cm-1": "1085i 56 101 105 114 131 144 149 155 175 182 185 191 209 213 222 228 239 250 257 267 267 279 296 315 324 325 365 404 413 432 469 487 508 513 577 631 683 710 779 830 895 901 901 914 918 933 979 988 995 1010 1095 1105 1144 1164 1178 1196 1199 1226 1332 1345 1354 1367 1380 1414 1422 1424 1429 1434 1439 1449 1451 1453 1462 1497 1707 2297 2859 2952 2957 2964 2965 2969 2973 3009 3017 3032 3033 3048 3061 3081 3087 3096", "to_the_nearest_spectators_Å": ["H28–O(l) 2.24", "H3–C(l) 2.32", "H26–O(l) 2.32"], "structure_Å": "Mo1 0.00 0.00 2.04; C2 -0.18 -4.28 1.91; H3 -1.31 -4.16 1.67; H4 1.05 -5.00 1.44; H5 -0.27 -5.17 2.57; C6 0.09 -3.07 2.81; C7 -1.09 -2.86 3.78; H8 -1.26 -3.78 4.37; H9 -0.87 -2.04 4.48; H10 -2.02 -2.63 3.25; C11 1.35 -3.34 3.64; H12 1.64 -2.47 4.23; H13 2.19 -3.64 3.00; H14 1.14 -4.17 4.33; N15 0.20 -1.90 1.93; C16 0.62 0.57 4.77; H17 -0.37 0.91 4.40; H18 0.64 0.83 5.83; H19 0.68 -0.53 4.71; C20 1.79 1.24 4.02; C21 1.70 2.76 4.22; H22 2.44 3.29 3.62; H23 0.70 3.15 3.99; H24 1.90 2.98 5.28; C25 3.11 0.74 4.60; H26 3.96 1.25 4.13; H27 3.13 0.98 5.67; H28 3.24 -0.34 4.48; N29 1.62 0.87 2.58; Cl30 -0.50 2.79 1.71; Cl31 -2.45 -0.03 2.03; Mo(s) -0.63 1.09 -0.24; Mo(s) 0.25 -1.57 -0.05; Mo(s) 2.12 1.06 0.67; Mo(s) -1.61 -4.07 -0.20; Mo(s) 1.03 -4.18 -0.17; Mo(s) -1.69 3.64 -0.25; Mo(s) 1.07 3.52 -0.20; Mo(s) -3.42 1.01 -0.18; Mo(s) -2.48 -1.50 -0.19; O(l) 3.70 -1.80 2.85; C(l) -3.54 -4.77 1.59; O(l) 5.63 0.35 2.79"}}, "notes": ["In RPBE the reactant lies above the free molecule at this structure, so barriers and rates from that state mean little there."], "doubts": ["The barrier to getting through the layer from the gas has no estimate here, and may be what limits this step.", "Some of these results are doubtful; see the notes after them."], "notes_on_the_results": {"doubts": ["Mo((CH3)3CN)2Cl2*, with the layer, moves an atom of the slab by about 1.03 Å, so it doesn't simply lie on the face as that was cut.", "On PET-MAD 12 of 56 starts of Mo((CH3)3CN)2Cl2* broke up, so it may split where it reaches the slab, as most of those starts put it in a ready hole in the layer. Its state is only the lowest that stayed whole.", "In Mo((CH3)3CN)2Cl2* one Mo–Cl bond is 2.98 Å, against another's 2.42, so that ligand has nearly left.", "In rev-vdW-DF2 1 of 5 starts of Mo((CH3)3CN)2Cl2* on the clean face didn't stay as they were. The lowest of those became Mo((CH3)3CN)2Cl* + Cl*, 0.01 eV below the given state, which may be short-lived.", "On PET-MAD 58 of 112 starts of Mo((CH3)3CN)2Cl2* on the clean face broke up, so it may split as it lands. Its state is only the lowest that stayed whole.", "The top, with the layer, moves an atom of the slab by about 0.92 Å, so it doesn't simply lie on the face as that was cut."]}, "run_times": ["a search for a fragment's layers with the learned potential PET-MAD (166 atoms): 9,360 s on 16 vCPUs (AMD EPYC).", "anneals by molecular dynamics, and relaxations with a learned potential, and not DFT (132 atoms): 78 s on one shared H100.", "relaxations with a learned potential, and not DFT (132 atoms): 2 s on one shared H100.", "rev-vdW-DF2 relaxation of a slab in our DFT code, 5 runs (132 atoms): 332 to 587 s each on 16 vCPUs (AMD EPYC, Intel Xeon).", "rev-vdW-DF2 single point on a slab in our DFT code, with a search for lower electronic states, 2 runs (132 atoms): 164 to 453 s each on 16 vCPUs (AMD EPYC, Intel Xeon).", "a search for a fragment's poses with the learned potential PET-MAD (131 atoms): 2,173 s on 16 vCPUs (AMD EPYC).", "a search for a step's saddles with the learned potential PET-MAD, 3 runs (131 to 163 atoms): 1,747 to 4,325 s each on 16 vCPUs (AMD EPYC, Intel Xeon).", "a search for a fragment's poses among spectators with the learned potential PET-MAD (163 atoms): 2,240 s on 16 vCPUs (AMD EPYC).", "rev-vdW-DF2 search for a saddle and its ends in our DFT code, with the learned potential PET-MAD choosing the steps, 3 runs (163 atoms): 2,104 to 5,490 s each on 16 vCPUs (AMD EPYC, Intel Xeon).", "a run of our DFT code that needed more memory, 2 runs (132 to 163 atoms): 203 to 254 s each on 16 vCPUs (AMD EPYC).", "rev-vdW-DF2 single point on a slab in our DFT code, with a search for lower electronic states, 2 runs (132 to 163 atoms): 334 to 1,333 s each on 32 vCPUs (AMD EPYC, Intel Xeon).", "r²SCAN+rVV10 single point on a slab in our DFT code, with a search for lower electronic states, 2 runs (132 to 163 atoms): 353 to 554 s each on 16 vCPUs (AMD EPYC, Intel Xeon).", "optB88-vdW single point on a slab in our DFT code, with a search for lower electronic states, 2 runs (132 to 163 atoms): 203 to 356 s each on 16 vCPUs (Intel Xeon).", "RPBE single point on a slab in our DFT code, with a search for lower electronic states, 2 runs (132 to 163 atoms): 329 to 350 s each on 16 vCPUs (Intel Xeon).", "rev-vdW-DF2 force constants of an adsorbate by finite differences in our DFT code, 6 runs (163 atoms): 1,358 to 3,319 s each on 16 vCPUs (AMD EPYC, Intel Xeon)."]}